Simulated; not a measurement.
{"formula": "C16H14N2O2", "space_group": "P-1", "property": "electric field gradients and quadrupole couplings", "method": {"name": "r²SCAN+rVV10", "program": "dft", "known_error": "In our tests on 74 crystals, 83 quadrupole couplings of various elements lay typically 10% from the measured ones, and within 25% four times in five, though small ones can be far off."}, "notes": ["The gradients are for atoms at rest. Vzz is the tensor's principal value of largest size. A coupling is the size of eQVzz/h, for the isotope's tabulated quadrupole moment Q (Stone, IAEA, INDC(NDS)-0833, 2021). A site's number counts its element's sites in the structure's order.", "Our tests had no ²H, and no ¹⁴N in a molecule. Where water or a CH₃, NH₃ or NH₄ group turns, a measured coupling is an average, and can be far smaller.", "The remaining notes are on the crystal's structure and ground state.", "In a crystal of molecules, the gap in r²SCAN+rVV10 was typically 35 to 45% narrower than by G₀W₀ in our tests."], "caution": "Some of these results are doubtful; see the notes after them.", "values": {"sites": {"C1": {"Vzz_1e21_V_per_m2": 1.95, "asymmetry": 0.41}, "C2": {"Vzz_1e21_V_per_m2": -3.36, "asymmetry": 0.3}, "C3": {"Vzz_1e21_V_per_m2": 3.39, "asymmetry": 0.1}, "C4": {"Vzz_1e21_V_per_m2": -3.34, "asymmetry": 0.31}, "C5": {"Vzz_1e21_V_per_m2": 2.1, "asymmetry": 0.33}, "C6": {"Vzz_1e21_V_per_m2": 2.35, "asymmetry": 0.42}, "C7": {"Vzz_1e21_V_per_m2": 1.18, "asymmetry": 0.97}, "C8": {"Vzz_1e21_V_per_m2": 2.34, "asymmetry": 0.08}, "C9": {"Vzz_1e21_V_per_m2": 2.24, "asymmetry": 0.18}, "C10": {"Vzz_1e21_V_per_m2": 3.14, "asymmetry": 0.25}, "C11": {"Vzz_1e21_V_per_m2": 3.11, "asymmetry": 0.26}, "C12": {"Vzz_1e21_V_per_m2": 3.12, "asymmetry": 0.25}, "C13": {"Vzz_1e21_V_per_m2": 3.12, "asymmetry": 0.25}, "C14": {"Vzz_1e21_V_per_m2": 1.16, "asymmetry": 0.99}, "C15": {"Vzz_1e21_V_per_m2": 3.52, "asymmetry": 0.05}, "C16": {"Vzz_1e21_V_per_m2": 2.36, "asymmetry": 0.32}, "H1": {"Vzz_1e21_V_per_m2": 2.09, "asymmetry": 0.26, "isotope": "2H", "quadrupole_coupling_size_MHz": 0.144, "highest_NQR_line_MHz": 0.118}, "H2": {"Vzz_1e21_V_per_m2": 2.91, "asymmetry": 0.05, "isotope": "2H", "quadrupole_coupling_size_MHz": 0.201, "highest_NQR_line_MHz": 0.154}, "H3": {"Vzz_1e21_V_per_m2": 2.23, "asymmetry": 0.26, "isotope": "2H", "quadrupole_coupling_size_MHz": 0.154, "highest_NQR_line_MHz": 0.125}, "H4": {"Vzz_1e21_V_per_m2": 2.85, "asymmetry": 0.08, "isotope": "2H", "quadrupole_coupling_size_MHz": 0.197, "highest_NQR_line_MHz": 0.152}, "H5": {"Vzz_1e21_V_per_m2": 2.9, "asymmetry": 0.07, "isotope": "2H", "quadrupole_coupling_size_MHz": 0.201, "highest_NQR_line_MHz": 0.154}, "H6": {"Vzz_1e21_V_per_m2": 2.72, "asymmetry": 0.03, "isotope": "2H", "quadrupole_coupling_size_MHz": 0.188, "highest_NQR_line_MHz": 0.143}, "H7": {"Vzz_1e21_V_per_m2": 2.93, "asymmetry": 0.07, "isotope": "2H", "quadrupole_coupling_size_MHz": 0.203, "highest_NQR_line_MHz": 0.156}, "H8": {"Vzz_1e21_V_per_m2": 2.65, "asymmetry": 0.03, "isotope": "2H", "quadrupole_coupling_size_MHz": 0.183, "highest_NQR_line_MHz": 0.139}, "H9": {"Vzz_1e21_V_per_m2": 2.88, "asymmetry": 0.08, "isotope": "2H", "quadrupole_coupling_size_MHz": 0.199, "highest_NQR_line_MHz": 0.153}, "H10": {"Vzz_1e21_V_per_m2": 2.64, "asymmetry": 0.04, "isotope": "2H", "quadrupole_coupling_size_MHz": 0.182, "highest_NQR_line_MHz": 0.139}, "H11": {"Vzz_1e21_V_per_m2": 2.91, "asymmetry": 0.07, "isotope": "2H", "quadrupole_coupling_size_MHz": 0.201, "highest_NQR_line_MHz": 0.154}, "H12": {"Vzz_1e21_V_per_m2": 2.87, "asymmetry": 0.07, "isotope": "2H", "quadrupole_coupling_size_MHz": 0.199, "highest_NQR_line_MHz": 0.152}, "H13": {"Vzz_1e21_V_per_m2": 2.72, "asymmetry": 0.06, "isotope": "2H", "quadrupole_coupling_size_MHz": 0.188, "highest_NQR_line_MHz": 0.144}, "H14": {"Vzz_1e21_V_per_m2": 2.85, "asymmetry": 0.05, "isotope": "2H", "quadrupole_coupling_size_MHz": 0.197, "highest_NQR_line_MHz": 0.15}, "O1": {"Vzz_1e21_V_per_m2": 13.3, "asymmetry": 0.45, "isotope": "17O", "quadrupole_coupling_size_MHz": 8.26, "highest_NQR_line_MHz": 2.39}, "O2": {"Vzz_1e21_V_per_m2": 13.3, "asymmetry": 0.42, "isotope": "17O", "quadrupole_coupling_size_MHz": 8.26, "highest_NQR_line_MHz": 2.4}, "N1": {"Vzz_1e21_V_per_m2": -7.36, "asymmetry": 0.15, "Vzz_axis": "at 55° to its shortest bond (to C)", "isotope": "14N", "quadrupole_coupling_size_MHz": 3.64, "highest_NQR_line_MHz": 2.86}, "N2": {"Vzz_1e21_V_per_m2": -7.16, "asymmetry": 0.12, "Vzz_axis": "at 54° to its shortest bond (to C)", "isotope": "14N", "quadrupole_coupling_size_MHz": 3.54, "highest_NQR_line_MHz": 2.76}}}, "structure": {"cell": {"a": 5.661, "b": 8.5, "c": 13.408, "alpha": 103.26, "beta": 96.96, "gamma": 100.4}, "sites": [["C", "2i", 0.0159, 0.2821, 0.1038], ["C", "2i", 0.1075, 0.2798, 0.205], ["C", "2i", 0.1309, 0.2232, 0.0222], ["C", "2i", 0.2287, 0.1493, 0.7033], ["C", "2i", 0.2401, 0.3095, 0.7632], ["C", "2i", 0.2817, 0.7055, 0.4928], ["C", "2i", 0.3103, 0.2068, 0.2227], ["C", "2i", 0.3402, 0.1614, 0.0394], ["C", "2i", 0.3521, 0.6781, 0.1534], ["C", "2i", 0.3627, 0.837, 0.2112], ["C", "2i", 0.4003, 0.1971, 0.3273], ["C", "2i", 0.4212, 0.9078, 0.6515], ["C", "2i", 0.4262, 0.1527, 0.1384], ["C", "2i", 0.4283, 0.0718, 0.7175], ["C", "2i", 0.4476, 0.3944, 0.8341], ["C", "2i", 0.4498, 0.2891, 0.5087], ["H", "2i", 0.0727, 0.9713, 0.5888], ["H", "2i", 0.0613, 0.228, 0.9443], ["H", "2i", 0.1046, 0.3423, 0.3486], ["H", "2i", 0.0872, 0.3671, 0.7502], ["H", "2i", 0.1431, 0.6658, 0.9083], ["H", "2i", 0.1844, 0.7045, 0.4173], ["H", "2i", 0.1883, 0.6088, 0.0996], ["H", "2i", 0.197, 0.5936, 0.5143], ["H", "2i", 0.2059, 0.8922, 0.2036], ["H", "2i", 0.3676, 0.1763, 0.5294], ["H", "2i", 0.436, 0.1227, 0.9761], ["H", "2i", 0.4103, 0.8936, 0.8477], ["H", "2i", 0.4204, 0.3951, 0.5655], ["H", "2i", 0.4571, 0.5196, 0.8789], ["O", "2i", -0.0001, 0.6529, 0.7172], ["O", "2i", 0.0299, 0.0743, 0.6318], ["N", "2i", 0.2591, 0.8527, 0.5679], ["N", "2i", 0.3328, 0.2877, 0.4056]], "relaxed_in": "r²SCAN+rVV10", "starting_structure": "a measured one from the Crystallography Open Database"}, "ground_state": {"method": "r²SCAN+rVV10", "program": "dft", "energy_above_hull_meV_per_atom": 213, "magnetic_order": "none"}, "notes_on_the_results": {"notes": ["By Löwdin's projections, N1's p orbital along the axis of Vzz holds 1.52 electrons, and the two across it 1.18 each on average; N2's p orbital along the axis of Vzz holds 1.52 electrons, and the two across it 1.18 each on average. These counts move charge from anions to cations, so they compare only between sites with like neighbours, and to about 0.03 electron. In our tests such counts followed large changes of a gradient, but not always those of about 10%.", "Where the asymmetry is near 1, Vzz's sign and axis say little."]}, "run_times": {"this_property": ["r²SCAN+rVV10 single point with electric field gradients (68 atoms, 80 k-points): 76 s on 16 vCPUs (Intel Xeon).", "r²SCAN+rVV10 single point (68 atoms, 80 k-points): 84 s on 16 vCPUs (Intel Xeon).", "Together these used 43 vCPU-minutes."]}}